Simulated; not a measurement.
{"material": "Au(111) on N-ended Ta₂N(0001) (ε-Fe₂N structure)", "family": "metal films on conducting carbides and nitrides", "design": {"metal": "Au(111)", "substrate": "Ta2N(0001):N"}, "interface": "Au(111) on N-ended Ta₂N(0001) (ε-Fe₂N structure)", "metal_structure": "fcc", "model": "A clean film on a clean face, at 0 K. It is strained to a common cell with at least six of its atoms to a layer, and never to a smaller one or a multiple of that, even where the two lattices match, so it usually meets the face at many different sites. The work of adhesion is the work to part them, or twice the metal's surface energy if that is less. The contact angle follows from it by the Young–Dupré equation.", "method": "r²SCAN+rVV10 with PAW at 450 eV, in the DFT code. The learned potential PET-MAD searched for the face's reconstruction and the film's placing, and DFT relaxed the lowest that it found, with the ceramic's lower half held and the film's outer layers rigid. There is no dipole correction. Each material's crystal and surface energy, and an insulator's band edges, were calculated once beforehand, and aren't among this design's timed runs.", "check_against_measurements": {"summary": "The work of adhesion was compared with published wetting, mostly read at second hand (Samsonov 1980, Xiao 1996, Nicholas 1998, Frage 2002, and others). Nearly all is of liquid drops, whose works were divided by 0.78, the median ratio of the liquids' measured tensions to the calculated surface energies. Only six pairs on these crystals were scored, too few for a verdict. Changes between Ag, Cu, Co and Ni on TiN were 0.89 J/m² off, against 1.68 for predicting none. The one change of substrate was 2.7 J/m² off, against a single doubtful angle for Co on ZrN, so the least change is supported only for a change of metal. On TiN and TiC, Ag, Cu, Co and Sn came out 0.5 to 1.2 J/m² too high. Pairs that reacted in the laboratory or were disputed were left out, though some are allowed here, such as Co on TiC. The angle was not scored, and the height is unchecked. Those six are all on the rock salt structure. Two that were found later, Cu on Mo₂C and Ag on Ti₂SnC, were missed by 0.1 and 0.2 J/m². The second was calculated to wet fully, so its value is just twice silver's surface energy. The other structures are unchecked, as are films of Sb, Bi and compounds.", "properties": {"work of adhesion": {"bar": "missed, with an error in a change of 1.30 J/m² where at most 0.45 was allowed, on 4 independent changes where 8 were needed", "least_change_taken_as_resolved": "1.5 J/m²"}}}, "warnings": ["This face's ending names its highest atoms, or an ionic crystal's highest cation, which needn't make up its whole outer plane."], "caution": "Some of these results are doubtful; see the notes after them.", "work_of_adhesion_J_per_m2": 1.28, "work_to_part_J_per_m2": 1.28, "work_to_part_before_sides_relax_J_per_m2": 1.96, "work_to_part_by_PET_MAD_J_per_m2": 0.82, "given_back_as_sides_relax_J_per_m2": {"film": 0.6, "ceramic": 0.08}, "contact_angle_degrees": 87, "metal_surface_energy_J_per_m2": 1.22, "ceramic_surface_energy_mean_of_both_faces_J_per_m2": 3.24, "first_layer_above_highest_ceramic_atom_angstrom": 1.92, "first_layer_to_nearest_ceramic_atom": {"Au–Ta": {"least_angstrom": 2.71, "mean_angstrom": 3.26, "film_atoms": 13, "film_atoms_near_the_least": 4, "near_means_within_angstrom": 0.35}, "Au–N": {"least_angstrom": 2.16, "mean_angstrom": 2.58, "film_atoms": 13, "film_atoms_near_the_least": 7, "near_means_within_angstrom": 0.35}}, "in_the_top_angstrom_of_a_cell_of_the_bare_face": "2 N and 3 Ta", "area_angstrom2": 96.5, "film_principal_strains": [0.01, 0.01], "angle_as_laid_between_film_shortest_in_plane_bond_and_face_shortest_repeat_degrees": 13.9, "k_mesh": [3, 3, 1], "crystals": ["Ta₂N is indexed in P-31m, with a = 5.279 Å, c = 4.921 Å, as DFT relaxed it. It started from the Materials Project's entry mp-1079438, which PET-MAD relaxed first."], "structure_relaxed_by_PET_MAD": {"cell_angstrom": [[10.558, 0.0, 0.0], [-5.279, 9.143, 0.0], [0.0, 0.0, 28.622]], "elements": ["Ta", "Ta", "Ta", "Ta", "Ta", "Ta", "Ta", "Ta", "Ta", "Ta", "Ta", "Ta", "N", "N", "N", "N", "Ta", "Ta", "Ta", "Ta", "Ta", "Ta", "Ta", "Ta", "Ta", "Ta", "Ta", "Ta", "N", "N", "N", "N", "N", "N", "N", "N", "Ta", "Ta", "Ta", "Ta", "Ta", "Ta", "Ta", "Ta", "Ta", "Ta", "Ta", "Ta", "N", "N", "N", "N", "Ta", "Ta", "Ta", "Ta", "Ta", "Ta", "Ta", "Ta", "Ta", "Ta", "Ta", "Ta", "N", "N", "N", "N", "N", "N", "N", "N", "Au", "Au", "Au", "Au", "Au", "Au", "Au", "Au", "Au", "Au", "Au", "Au", "Au", "Au", "Au", "Au", "Au", "Au", "Au", "Au", "Au", "Au", "Au", "Au", "Au", "Au", "Au", "Au", "Au", "Au", "Au", "Au", "Au", "Au", "Au", "Au", "Au", "Au", "Au", "Au", "Au", "Au", "Au", "Au", "Au", "Au", "Au", "Au", "Au", "Au", "Au", "Au"], "positions_angstrom": [[1.722, 2.978, 5.5], [-0.917, 7.549, 5.5], [7.001, 2.978, 5.5], [4.362, 7.549, 5.5], [4.36, 1.595, 5.501], [1.721, 6.167, 5.501], [-0.918, 1.595, 5.501], [-3.558, 6.167, 5.501], [-3.436, 9.143, 5.504], [-0.796, 4.571, 5.504], [1.843, 9.143, 5.504], [4.483, 4.571, 5.504], [5.28, 0.0, 6.625], [2.64, 4.572, 6.625], [0.001, 0.0, 6.625], [-2.639, 4.572, 6.625], [0.874, 1.514, 7.87], [-1.766, 6.085, 7.87], [6.152, 1.514, 7.87], [3.513, 6.085, 7.87], [3.513, 3.058, 7.87], [0.874, 7.63, 7.87], [8.792, 3.058, 7.87], [6.152, 7.63, 7.87], [3.531, 0.0, 7.868], [0.892, 4.572, 7.868], [8.81, 0.0, 7.868], [6.171, 4.572, 7.868], [2.639, 1.524, 9.115], [-0.0, 6.096, 9.115], [7.918, 1.524, 9.115], [5.279, 6.096, 9.115], [0.0, 3.048, 9.115], [-2.64, 7.62, 9.115], [5.279, 3.048, 9.115], [2.64, 7.62, 9.115], [1.754, 3.039, 10.374], [-0.872, 7.625, 10.363], [7.039, 3.046, 10.376], [4.392, 7.609, 10.386], [4.4, 1.531, 10.372], [1.764, 6.097, 10.377], [-0.884, 1.522, 10.381], [-3.531, 6.095, 10.365], [1.758, -0.001, 10.377], [-0.876, 4.563, 10.366], [7.053, 0.003, 10.381], [4.399, 4.573, 10.382], [5.288, 0.011, 11.559], [2.638, 4.571, 11.571], [-0.008, -0.004, 11.572], [-2.644, 4.57, 11.558], [0.866, 1.534, 12.815], [-1.729, 6.161, 12.7], [6.174, 1.538, 12.826], [3.524, 6.088, 12.848], [3.534, 3.015, 12.791], [0.902, 7.62, 12.807], [-1.766, 3.032, 12.828], [-4.399, 7.591, 12.803], [3.5, 0.008, 12.785], [0.846, 4.569, 12.786], [8.774, -0.009, 12.828], [6.141, 4.568, 12.826], [2.616, 1.504, 13.821], [-0.002, 6.105, 13.777], [7.915, 1.525, 13.847], [5.29, 6.092, 13.852], [-0.011, 3.052, 13.832], [-2.637, 7.626, 13.796], [5.268, 3.037, 13.827], [2.633, 7.593, 13.899], [5.649, 5.674, 16.086], [8.087, 4.915, 14.972], [7.985, 7.648, 16.042], [5.313, 9.102, 15.051], [7.644, 2.764, 16.373], [10.67, 6.31, 15.978], [10.476, 9.136, 15.076], [7.521, 10.634, 16.054], [10.459, 3.395, 16.055], [3.043, 6.652, 16.096], [13.136, 9.275, 16.095], [15.405, 2.807, 16.044], [13.059, 4.257, 15.074], [6.087, 3.583, 18.46], [9.009, 4.241, 18.352], [6.936, 6.36, 18.401], [4.968, 8.393, 17.725], [2.978, 10.424, 18.544], [11.809, 4.871, 18.199], [9.727, 7.061, 18.386], [7.77, 9.132, 18.398], [11.039, 1.985, 18.351], [14.588, 5.648, 18.424], [12.5, 7.724, 18.414], [10.608, 9.824, 17.929], [13.834, 2.814, 18.355], [6.535, 1.859, 20.755], [9.378, 2.562, 20.755], [7.347, 4.672, 20.755], [5.317, 6.782, 20.755], [3.287, 8.892, 20.755], [12.22, 3.265, 20.755], [10.19, 5.375, 20.755], [8.159, 7.485, 20.755], [6.129, 9.595, 20.755], [15.063, 3.969, 20.755], [13.032, 6.079, 20.755], [11.002, 8.189, 20.755], [8.972, 10.299, 20.755], [5.723, 5.141, 23.122], [8.566, 5.844, 23.122], [6.535, 7.954, 23.122], [4.505, 10.064, 23.122], [7.754, 3.031, 23.122], [11.408, 6.548, 23.122], [9.378, 8.658, 23.122], [7.347, 10.768, 23.122], [10.596, 3.734, 23.122], [3.693, 7.251, 23.122], [12.22, 9.361, 23.122], [15.469, 2.328, 23.122], [13.438, 4.438, 23.122]]}, "structure_relaxed_by_DFT": {"cell_angstrom": [[10.558, 0.0, 0.0], [-5.279, 9.143, 0.0], [0.0, 0.0, 28.622]], "elements": ["Ta", "Ta", "Ta", "Ta", "Ta", "Ta", "Ta", "Ta", "Ta", "Ta", "Ta", "Ta", "N", "N", "N", "N", "Ta", "Ta", "Ta", "Ta", "Ta", "Ta", "Ta", "Ta", "Ta", "Ta", "Ta", "Ta", "N", "N", "N", "N", "N", "N", "N", "N", "Ta", "Ta", "Ta", "Ta", "Ta", "Ta", "Ta", "Ta", "Ta", "Ta", "Ta", "Ta", "N", "N", "N", "N", "Ta", "Ta", "Ta", "Ta", "Ta", "Ta", "Ta", "Ta", "Ta", "Ta", "Ta", "Ta", "N", "N", "N", "N", "N", "N", "N", "N", "Au", "Au", "Au", "Au", "Au", "Au", "Au", "Au", "Au", "Au", "Au", "Au", "Au", "Au", "Au", "Au", "Au", "Au", "Au", "Au", "Au", "Au", "Au", "Au", "Au", "Au", "Au", "Au", "Au", "Au", "Au", "Au", "Au", "Au", "Au", "Au", "Au", "Au", "Au", "Au", "Au", "Au", "Au", "Au", "Au", "Au", "Au", "Au", "Au", "Au", "Au", "Au"], "positions_angstrom": [[1.722, 2.978, 5.5], [-0.917, 7.549, 5.5], [7.001, 2.978, 5.5], [4.362, 7.549, 5.5], [4.36, 1.595, 5.501], [1.721, 6.167, 5.501], [-0.918, 1.595, 5.501], [-3.558, 6.167, 5.501], [-3.436, 9.143, 5.504], [-0.796, 4.571, 5.504], [1.843, 9.143, 5.504], [4.483, 4.571, 5.504], [5.28, 0.0, 6.625], [2.64, 4.572, 6.625], [0.001, 0.0, 6.625], [-2.639, 4.572, 6.625], [0.874, 1.514, 7.87], [-1.766, 6.085, 7.87], [6.152, 1.514, 7.87], [3.513, 6.085, 7.87], [3.513, 3.058, 7.87], [0.874, 7.63, 7.87], [8.792, 3.058, 7.87], [6.152, 7.63, 7.87], [3.531, 0.0, 7.868], [0.892, 4.572, 7.868], [8.81, 0.0, 7.868], [6.171, 4.572, 7.868], [2.639, 1.524, 9.115], [-0.0, 6.096, 9.115], [7.918, 1.524, 9.115], [5.279, 6.096, 9.115], [0.0, 3.048, 9.115], [-2.64, 7.62, 9.115], [5.279, 3.048, 9.115], [2.64, 7.62, 9.115], [1.755, 3.037, 10.373], [-0.875, 7.624, 10.356], [7.036, 3.045, 10.37], [4.389, 7.609, 10.386], [4.4, 1.534, 10.367], [1.76, 6.098, 10.372], [-0.888, 1.527, 10.386], [-3.528, 6.1, 10.364], [1.761, -0.001, 10.375], [-0.872, 4.566, 10.36], [7.053, 0.004, 10.369], [4.407, 4.568, 10.375], [5.292, 0.008, 11.543], [2.643, 4.564, 11.558], [-0.01, -0.005, 11.574], [-2.638, 4.571, 11.545], [0.879, 1.531, 12.815], [-1.724, 6.153, 12.702], [6.183, 1.538, 12.81], [3.535, 6.085, 12.822], [3.536, 3.015, 12.791], [0.915, 7.614, 12.779], [-1.762, 3.038, 12.813], [-4.386, 7.595, 12.797], [3.508, 0.011, 12.773], [0.856, 4.568, 12.78], [8.776, -0.009, 12.844], [6.152, 4.563, 12.811], [2.627, 1.499, 13.762], [0.011, 6.114, 13.731], [7.925, 1.53, 13.774], [5.298, 6.085, 13.792], [-0.014, 3.053, 13.778], [-2.622, 7.632, 13.742], [5.278, 3.041, 13.784], [2.649, 7.574, 13.788], [5.582, 5.766, 15.953], [8.092, 4.998, 15.035], [8.009, 7.724, 15.936], [5.301, 9.077, 15.112], [7.624, 2.757, 16.232], [10.663, 6.264, 15.889], [10.49, 9.132, 15.116], [7.518, 10.642, 15.962], [10.414, 3.312, 15.946], [2.984, 6.694, 15.952], [13.17, 9.29, 16.01], [15.414, 2.786, 15.94], [13.062, 4.223, 15.139], [6.071, 3.62, 18.306], [9.013, 4.284, 18.189], [6.946, 6.374, 18.227], [4.913, 8.411, 17.862], [2.949, 10.484, 18.424], [11.816, 4.868, 18.061], [9.742, 7.086, 18.256], [7.777, 9.145, 18.28], [11.03, 2.002, 18.244], [14.601, 5.663, 18.277], [12.516, 7.722, 18.289], [10.634, 9.872, 17.929], [13.833, 2.83, 18.225], [6.536, 1.873, 20.575], [9.379, 2.576, 20.575], [7.349, 4.686, 20.575], [5.318, 6.796, 20.575], [3.288, 8.906, 20.575], [12.221, 3.28, 20.575], [10.191, 5.39, 20.575], [8.161, 7.5, 20.575], [6.13, 9.61, 20.575], [15.064, 3.983, 20.575], [13.034, 6.093, 20.575], [11.003, 8.203, 20.575], [8.973, 10.313, 20.575], [5.724, 5.155, 22.942], [8.567, 5.858, 22.942], [6.536, 7.968, 22.942], [4.506, 10.078, 22.942], [7.755, 3.045, 22.942], [11.409, 6.562, 22.942], [9.379, 8.672, 22.942], [7.349, 10.782, 22.942], [10.597, 3.748, 22.942], [3.694, 7.265, 22.942], [12.221, 9.375, 22.942], [15.47, 2.342, 22.942], [13.44, 4.452, 22.942]]}, "notes_on_the_results": {"warnings": ["The first layer's atoms have moved sideways against one another by 0.8 Å in rms, so that layer has turned or rearranged under the rest of the film, and the results are for that structure. In PET-MAD this placing takes 0.82 J/m² to part, against a median of 0.77 for all 16."]}, "run_times": ["search of a film's placings with PET-MAD (124 atoms): 100 s on 16 vCPUs (AMD EPYC).", "r²SCAN+rVV10 relaxation of a slab, 5 runs (52 to 124 atoms): 67 to 1,375 s each on 16 vCPUs (AMD EPYC, Intel Xeon)."]}